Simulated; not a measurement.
{"material": "P-62m TaN(11-20) on I4₁/amd Sn(101)", "family": "joints between two conductors", "design": {"substrate": "Sn", "film": "TaN", "fit": 1}, "method": "One abrupt interface between two stoichiometric slabs in vacuum, at 0 K, with the film strained to the substrate. Indices are on the axes of each space group's standard setting. Each crystal was relaxed beforehand in r²SCAN+rVV10 in VASP. The learned potential PET-MAD ranked its faces and endings, and with D3 chose the arrangement, and but for magnetic metals and some other magnets set the film's thinning and inner displacements and each slab's far face, which DFT holds as they are. r²SCAN+rVV10 in our DFT code (PAW, 480 eV, dipole correction) relaxed up to 6 Å on each side of the interface, and the same atoms of each slab alone, for up to three pairs of endings. The values are those of the pair with the highest work of separation less the cost of its two cuts, which is the potential's less what the bare slabs gain in DFT. That pair's bare film is then compared, by its shape, with a table, made once beforehand, of the substrates that this library's calculations relaxed for the same cut of its face. Here the most like of them lies clearly above the lowest in a cell that tiles this one, of those with no more paired anions. So the film is also started from that lowest slab, strained to fit, and relaxed and run in the same way as the search's. It ends 0.42 J/m² lower, so the work of separation, the film's bare levels and the contact potential are that film's.", "check_against_measurements": {"summary": "The works were compared with published values for 30 pairs. The 6 pairs of solid elements, whose values rest on estimated surface energies, were 0.27 J/m² off (root mean square), but the 24 of a metal on a carbide, nitride or boride, mostly measured as liquid drops and then raised by 28% (the median by which the solid metals' calculated surface energies exceed their liquids' measured surface tensions), were 1.3 J/m² too high on average, and their differences hardly beat predicting none (1.15 against 1.26 J/m²). The work functions of 41 faces, nearly all of elements, were 0.31 eV off, and 0.11 eV too low on average. Works between other compounds, and the distance, are unchecked. About a fifth of the library was added after this comparison: most of its magnets, ordered alloys and semimetals, every crystal of over 24 atoms, and those with Pr, Nd or a noble gas.", "properties": {"work of separation": {"bar": "missed, with an error in a change of 1.18 J/m², against a bar of 0.45 and 1.44 for predicting no change", "least_change_taken_as_resolved": "1.45 J/m²"}, "contact potential": {"bar": "missed, with an error in a change of 0.41 eV, against a bar of 0.30 and 0.82 for predicting no change", "least_change_taken_as_resolved": "0.45 eV"}}}, "warnings": ["Nothing tests how far the two crystals would react in time, or whether this interface could be grown. Other faces, endings or oxygen contents can give very different values."], "caution": "Some of these results are doubtful; see the notes after them.", "substrate": {"formula": "Sn", "space_group": "I4_1/amd", "lattice_lengths_A": [5.836, 5.836, 3.185], "face": "(101)", "cells_in_the_ending": 1, "outer_planes_before_relaxing": "Sn, Sn at 0.7 Å, Sn at 2.8 Å", "bare_work_function_eV": 4.19}, "film": {"formula": "TaN", "space_group": "P-62m", "lattice_lengths_A": [5.193, 5.193, 2.905], "face": "(11-20)", "cells_in_the_ending": 1, "outer_planes_before_relaxing": "N₂, N at 0.5 Å, Ta₃ at 1.0 Å, N₂ at 2.6 Å", "on_the_relaxed_bare_face": "each element's outermost atom lies at a depth of 0.0 Å for N and 0.6 Å for Ta", "note": "The lattice lengths are the unstrained crystal's, and the bare levels the strained film's.", "bare_work_function_eV": 5.12}, "fit": "3 cells of TaN(11-20) on 4 of Sn(101), with [0001] along [1-1-1], in 77.6 Å² and 130 atoms; the film is strained by +2.2% and −3.1% in the plane and +1.0% along its normal", "values": {"work_of_separation_J_per_m2": null, "shortest_distance_across_A": 2.2, "contact_potential_eV": 0.93}, "standard_errors": {}, "definitions": {"work_of_separation_J_per_m2": "The energy to part the interface into two relaxed slabs, with the film still strained.", "shortest_distance_across_A": "The shortest distance between an atom of the substrate and one of the film.", "contact_potential_eV": "The film's work function less the substrate's, on the bare faces that join."}, "search": ["Sn ends, before relaxing and in one cell of its face, in Sn, Sn at 0.7 Å, Sn at 2.8 Å", "TaN ends, before relaxing and in one cell of its face, in N₂, N at 0.5 Å, Ta₃ at 1.0 Å, N₂ at 2.6 Å"], "other_endings": [], "bonding": "shortest distance across 2.20 Å (N–Sn, the film's atom first); contacts within 1.17 times their covalent radii and 0.7 Å of both atoms' shortest: N–Sn 6.4 per nm² at 2.20–2.24 Å", "structure": {"cell_A": [[-8.847, 0.0, 0.0], [3.277, -8.773, 0.0], [0.0, 0.0, 40.32]], "symbols": "Sn Sn Sn Sn Sn Sn Sn Sn Sn Sn Sn Sn Sn Sn Sn Sn Sn Sn Sn Sn Sn Sn Sn Sn Sn Sn Sn Sn Sn Sn Sn Sn Sn Sn Sn Sn Sn Sn Sn Sn Ta Ta Ta N N N Ta Ta Ta N N N Ta Ta Ta N N N Ta Ta Ta N N N Ta Ta Ta N N N Ta Ta Ta N N N Ta Ta Ta N N N Ta Ta Ta N N N Ta Ta Ta N N N Ta Ta Ta N N N Ta Ta Ta N N N Ta Ta Ta N N N Ta Ta Ta N N N Ta Ta Ta N N N Ta Ta Ta N N N", "substrate_atoms": 40, "positions_from_the_learned_potential_A": [[-0.46, -0.41, 7.41], [-3.28, -2.88, 8.01], [-1.58, -1.39, 10.08], [-4.36, -3.82, 10.74], [-2.7, -2.37, 12.87], [-0.49, -0.43, 13.57], [-3.84, -3.34, 15.58], [-1.65, -1.41, 16.34], [-5.43, -4.59, 19.4], [-3.11, -2.57, 19.2], [-5.46, -4.8, 7.41], [0.57, -7.27, 8.01], [-6.58, -5.77, 10.08], [-0.51, -8.21, 10.74], [1.15, -6.76, 12.87], [-5.49, -4.82, 13.57], [-0.01, -7.74, 15.7], [-6.6, -5.83, 16.25], [-4.42, -0.11, 18.27], [0.99, -6.91, 19.17], [-4.89, -0.41, 7.41], [-7.7, -2.88, 8.01], [-6.0, -1.39, 10.08], [0.07, -3.82, 10.74], [-7.13, -2.37, 12.87], [-4.92, -0.43, 13.57], [0.44, -3.49, 15.89], [-6.1, -1.55, 16.29], [-0.95, -4.61, 18.67], [-7.74, -2.48, 19.23], [-1.04, -4.8, 7.41], [-3.85, -7.27, 8.01], [-2.15, -5.77, 10.08], [-4.93, -8.21, 10.74], [-3.28, -6.76, 12.87], [-1.06, -4.82, 13.57], [-4.38, -7.81, 15.68], [-2.24, -5.76, 16.23], [-5.54, -8.64, 18.35], [-3.16, -6.91, 19.22], [-2.67, -0.24, 32.91], [-0.99, -6.12, 32.56], [-1.08, -3.13, 32.56], [-2.5, -4.63, 32.62], [-2.42, -7.46, 31.67], [-2.6, -1.8, 31.68], [-2.51, -4.64, 30.26], [-1.14, -1.71, 30.08], [-0.92, -7.56, 30.08], [-2.67, -0.25, 29.52], [-2.57, -2.98, 29.12], [-2.44, -6.3, 29.11], [-2.67, -0.25, 27.53], [-0.98, -6.11, 27.49], [-1.09, -3.17, 27.5], [-2.51, -4.64, 26.94], [-2.41, -7.33, 26.45], [-2.6, -1.95, 26.45], [-2.5, -4.64, 24.89], [-1.14, -1.72, 24.87], [-0.93, -7.57, 24.87], [-2.67, -0.26, 24.27], [-2.57, -2.92, 23.84], [-2.43, -6.37, 23.84], [-2.67, -0.28, 22.23], [-0.99, -6.12, 22.23], [-1.07, -3.19, 22.23], [-2.51, -4.65, 21.69], [-2.46, -7.31, 21.26], [-2.56, -1.99, 21.23], [-8.57, -0.24, 32.91], [1.96, -6.12, 32.56], [-6.97, -3.13, 32.56], [0.44, -4.63, 32.62], [0.53, -7.46, 31.67], [0.35, -1.8, 31.68], [0.44, -4.64, 30.26], [-7.04, -1.71, 30.08], [2.03, -7.56, 30.08], [-8.57, -0.25, 29.52], [0.37, -2.98, 29.12], [0.51, -6.3, 29.11], [-8.57, -0.25, 27.53], [1.97, -6.11, 27.49], [-6.98, -3.17, 27.5], [0.44, -4.64, 26.94], [0.54, -7.33, 26.45], [0.34, -1.95, 26.45], [0.44, -4.65, 24.9], [-7.04, -1.73, 24.87], [2.02, -7.56, 24.87], [-8.57, -0.25, 24.28], [0.37, -2.92, 23.84], [0.5, -6.37, 23.84], [-8.57, -0.27, 22.24], [1.96, -6.15, 22.26], [-6.97, -3.17, 22.26], [0.45, -4.66, 21.69], [0.51, -7.33, 21.27], [0.39, -2.01, 21.26], [-5.62, -0.24, 32.91], [-3.94, -6.12, 32.56], [-4.03, -3.13, 32.56], [-5.45, -4.63, 32.62], [-5.37, -7.46, 31.67], [-5.54, -1.8, 31.68], [-5.46, -4.64, 30.26], [-4.09, -1.71, 30.08], [-3.87, -7.56, 30.08], [-5.62, -0.25, 29.52], [-5.52, -2.98, 29.12], [-5.39, -6.3, 29.11], [-5.62, -0.25, 27.53], [-3.93, -6.11, 27.49], [-4.03, -3.17, 27.5], [-5.46, -4.64, 26.94], [-5.36, -7.33, 26.45], [-5.55, -1.95, 26.45], [-5.45, -4.64, 24.91], [-4.09, -1.73, 24.87], [-3.87, -7.56, 24.88], [-5.62, -0.27, 24.27], [-5.52, -2.94, 23.85], [-5.39, -6.35, 23.86], [-5.62, -0.27, 22.23], [-3.94, -6.14, 22.26], [-4.03, -3.16, 22.24], [-5.46, -4.65, 21.65], [-5.4, -7.33, 21.34], [-5.52, -1.97, 21.32]], "relaxed_positions_A": [[-0.46, -0.41, 7.41], [-3.28, -2.88, 8.01], [-1.58, -1.39, 10.08], [-4.36, -3.82, 10.74], [-2.7, -2.37, 12.87], [-0.49, -0.43, 13.57], [-3.75, -3.28, 15.56], [-1.55, -1.37, 16.33], [-5.4, -4.63, 19.42], [-3.08, -2.58, 19.21], [-5.46, -4.8, 7.41], [0.57, -7.27, 8.01], [-6.58, -5.77, 10.08], [-0.51, -8.21, 10.74], [1.15, -6.76, 12.87], [-5.49, -4.82, 13.57], [0.03, -7.7, 15.62], [-6.61, -5.8, 16.19], [-4.32, -0.1, 18.22], [1.01, -6.89, 19.16], [-4.89, -0.41, 7.41], [-7.7, -2.88, 8.01], [-6.0, -1.39, 10.08], [0.07, -3.82, 10.74], [-7.13, -2.37, 12.87], [-4.92, -0.43, 13.57], [0.58, -3.37, 15.77], [-6.02, -1.5, 16.25], [-0.89, -4.59, 18.56], [-7.77, -2.45, 19.23], [-1.04, -4.8, 7.41], [-3.85, -7.27, 8.01], [-2.15, -5.77, 10.08], [-4.93, -8.21, 10.74], [-3.28, -6.76, 12.87], [-1.06, -4.82, 13.57], [-4.34, -7.72, 15.66], [-2.18, -5.73, 16.17], [-5.49, -8.59, 18.35], [-3.06, -6.91, 19.21], [-2.67, -0.25, 32.92], [-0.98, -6.13, 32.56], [-1.07, -3.14, 32.57], [-2.5, -4.64, 32.62], [-2.41, -7.47, 31.68], [-2.59, -1.81, 31.68], [-2.5, -4.64, 30.27], [-1.14, -1.72, 30.09], [-0.92, -7.57, 30.08], [-2.67, -0.26, 29.53], [-2.57, -2.99, 29.12], [-2.43, -6.3, 29.12], [-2.67, -0.26, 27.53], [-0.98, -6.12, 27.5], [-1.08, -3.18, 27.5], [-2.5, -4.65, 26.95], [-2.41, -7.34, 26.46], [-2.6, -1.96, 26.46], [-2.5, -4.65, 24.89], [-1.14, -1.73, 24.88], [-0.92, -7.57, 24.88], [-2.67, -0.26, 24.31], [-2.57, -2.91, 23.86], [-2.43, -6.38, 23.86], [-2.66, -0.27, 22.28], [-0.98, -6.12, 22.25], [-1.08, -3.18, 22.25], [-2.5, -4.65, 21.73], [-2.45, -7.31, 21.29], [-2.56, -1.98, 21.26], [-8.57, -0.25, 32.92], [1.97, -6.13, 32.56], [-6.97, -3.14, 32.57], [0.45, -4.64, 32.62], [0.54, -7.47, 31.68], [0.36, -1.81, 31.68], [0.45, -4.64, 30.27], [-7.04, -1.72, 30.09], [2.03, -7.57, 30.08], [-8.57, -0.26, 29.53], [0.38, -2.99, 29.12], [0.51, -6.3, 29.12], [-8.57, -0.26, 27.53], [1.97, -6.12, 27.5], [-6.98, -3.18, 27.5], [0.45, -4.65, 26.95], [0.54, -7.34, 26.46], [0.35, -1.96, 26.46], [0.44, -4.65, 24.89], [-7.04, -1.73, 24.89], [2.03, -7.56, 24.88], [-8.57, -0.26, 24.33], [0.37, -2.91, 23.86], [0.51, -6.38, 23.86], [-8.57, -0.25, 22.29], [1.98, -6.15, 22.27], [-6.98, -3.15, 22.28], [0.44, -4.65, 21.73], [0.52, -7.32, 21.28], [0.38, -1.99, 21.28], [-5.62, -0.25, 32.92], [-3.93, -6.13, 32.56], [-4.02, -3.14, 32.57], [-5.45, -4.64, 32.62], [-5.36, -7.47, 31.68], [-5.54, -1.81, 31.68], [-5.45, -4.64, 30.27], [-4.09, -1.72, 30.09], [-3.87, -7.57, 30.08], [-5.62, -0.26, 29.53], [-5.52, -2.99, 29.12], [-5.38, -6.3, 29.12], [-5.62, -0.26, 27.53], [-3.93, -6.12, 27.5], [-4.03, -3.18, 27.5], [-5.45, -4.65, 26.95], [-5.36, -7.34, 26.46], [-5.55, -1.96, 26.46], [-5.45, -4.64, 24.91], [-4.09, -1.73, 24.88], [-3.87, -7.56, 24.89], [-5.62, -0.26, 24.33], [-5.52, -2.93, 23.87], [-5.38, -6.36, 23.88], [-5.62, -0.27, 22.29], [-3.93, -6.14, 22.28], [-4.03, -3.15, 22.26], [-5.45, -4.64, 21.67], [-5.39, -7.33, 21.37], [-5.53, -1.96, 21.35]], "largest_force_eV_per_A": 0.053}, "notes_on_the_results": {"warnings": ["Alone, the slab of TaN has rearranged, moving an atom of Ta by 1.5 Å. Its bare levels are that slab's, and the work is measured against it.", "The joined cell is the search's own, and wasn't started again from the lower bare film, so it may not be the lowest. A lower one would have a higher work, and could have another line-up and dipole.", "The comparison with measurements had each search's own bare slabs and joined cell, so it doesn't test a work that is found this way."], "why_null": "Values of work_of_separation_J_per_m2 that aren't known to be sound are left out."}, "run_times": ["structure search with the learned potential PET-MAD and D3 (130 atoms): 146 s on 16 vCPUs (AMD EPYC).", "r²SCAN+rVV10 relaxation of a slab in our DFT code, 3 runs (40 to 130 atoms): 70 to 411 s each on 16 vCPUs (AMD EPYC).", "r²SCAN+rVV10 single point of a slab in our DFT code, 3 runs (40 to 130 atoms): 38 to 267 s each on 16 vCPUs (AMD EPYC, Intel Xeon).", "r²SCAN+rVV10 relaxation of the film that starts from the table's slab in our DFT code (90 atoms): 130 s on 16 vCPUs (Intel Xeon).", "r²SCAN+rVV10 single point of the film that starts from the table's slab in our DFT code (90 atoms): 72 s on 16 vCPUs (Intel Xeon)."]}